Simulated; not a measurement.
{"series": "Exchange of H in AlH3(NEtMe2) with a co-reactant, in the gas", "what_changes": "the co-reactant", "about": "These values are gathered from the members' own records, and the series may have further members that aren't given here. A pair of members is compared in the methods that have both. The methods disagree on it if two put it in opposite orders, each by more than any stated margin, and it's otherwise too close to tell if one is within that margin. Signs are counted likewise. A percentage is null where the mean size is within the margin. Agreement between methods doesn't show that they're right.", "quantities": [{"quantity": "the reaction's enthalpy at 298 K, in kJ/mol", "methods_and_checks": ["Single points, in Gaussian bases, on PBE0-D3(BJ) structures, with shared vibrational and spin–orbit terms. CCSD(T) is in a triple-zeta basis, with MP2's correction to quadruple zeta. A member may never have been made. The check that follows covers only the members that are marked as within it. On 30 measured exchange enthalpies (nearly all the mean, per ligand, of replacing all of a centre's halides, methyls or hydrides with HF or water), ωB97M-V is off by a mean of 5 kJ/mol (11%), and passes the marks that were set beforehand."], "members": [{"member": "HF, which leaves F on the centre and gives H–H", "note": "It's within the check.", "ωB97M-V": -182.9, "PBE0-D3(BJ)": -173.2, "r²SCAN-D4": -190.8, "ωB97M(2)": -182.1, "CCSD(T)": -185.8}, {"member": "NH3, which leaves NH2 on the centre and gives H–H", "ωB97M-V": -64.8, "PBE0-D3(BJ)": -59.5, "r²SCAN-D4": -68.6, "ωB97M(2)": -63.6, "CCSD(T)": -66.9}, {"member": "H2O, which leaves OH on the centre and gives H–H", "ωB97M-V": -120.3, "PBE0-D3(BJ)": -112.1, "r²SCAN-D4": -126.4, "ωB97M(2)": -119.7, "CCSD(T)": -123.2}], "agreement": {"margin": 4.0, "all methods": {"on_each_member's_sign": {"agree": 3, "disagree": 0}, "on_each_pair's_order": {"agree": 3, "disagree": 0}}, "PBE0-D3(BJ) against ωB97M-V": {"on_each_member's_sign": {"agree": 3, "disagree": 0}, "on_each_pair's_order": {"agree": 3, "disagree": 0}, "mean_difference": 7.73, "mean_absolute_difference_as_percent_of_the_mean_size": 6.3, "mean_absolute_difference_in_changes_between_members_as_percent_of_their_mean_size": 3.7}, "r²SCAN-D4 against ωB97M-V": {"on_each_member's_sign": {"agree": 3, "disagree": 0}, "on_each_pair's_order": {"agree": 3, "disagree": 0}, "mean_difference": -5.93, "mean_absolute_difference_as_percent_of_the_mean_size": 4.8, "mean_absolute_difference_in_changes_between_members_as_percent_of_their_mean_size": 3.5}, "ωB97M(2) against ωB97M-V": {"on_each_member's_sign": {"agree": 3, "disagree": 0}, "on_each_pair's_order": {"agree": 3, "disagree": 0}, "mean_difference": 0.867, "mean_absolute_difference_as_percent_of_the_mean_size": 0.7, "mean_absolute_difference_in_changes_between_members_as_percent_of_their_mean_size": 0.5}, "CCSD(T) against ωB97M-V": {"on_each_member's_sign": {"agree": 3, "disagree": 0}, "on_each_pair's_order": {"agree": 3, "disagree": 0}, "mean_difference": -2.63, "mean_absolute_difference_as_percent_of_the_mean_size": 2.1, "mean_absolute_difference_in_changes_between_members_as_percent_of_their_mean_size": 0.7}}}, {"quantity": "the saddle point's enthalpy over the separate reactants at 298 K, in kJ/mol", "methods_and_checks": ["Single points, in Gaussian bases, on PBE0-D3(BJ) structures, with shared vibrational and spin–orbit terms. CCSD(T) is in a triple-zeta basis, with MP2's correction to quadruple zeta. A member may never have been made. The check that follows covers only the members that are marked as within it. A check on 9 measured activation energies (of β-hydride elimination from alkyls of B, Al and Ga, and of the decay of SiH4, Si2H6 and GeH4) missed its marks, as only 5 gave a saddle in PBE0. With ωB97M-V added for such saddles, 9 of the same cases give one, and ωB97M-V is off by a mean of 10 kJ/mol (6.3%), and most on Si2H6, whose saddle lies under its products. Its changes between like molecules are 83% off, and too few are clear for a verdict. Any complex of the two reactants isn't calculated here. Where a Lewis acid meets a base such as NH3 or H2O, the barrier from their complex can be higher by 100 kJ/mol or more."], "members": [{"member": "HF, which leaves F on the centre and gives H–H", "note": "The saddle lies below the separate reactants, which first bind to each other.", "ωB97M-V": -2.9, "PBE0-D3(BJ)": -8.0, "r²SCAN-D4": -18.5, "ωB97M(2)": 2.0, "CCSD(T)": 4.9}, {"member": "NH3, which leaves NH2 on the centre and gives H–H", "ωB97M-V": 73.9, "PBE0-D3(BJ)": 61.7, "r²SCAN-D4": 56.0, "ωB97M(2)": 79.3, "CCSD(T)": 78.2}, {"member": "H2O, which leaves OH on the centre and gives H–H", "ωB97M-V": 32.1, "PBE0-D3(BJ)": 24.1, "r²SCAN-D4": 14.4, "ωB97M(2)": 36.8, "CCSD(T)": 37.1}], "agreement": {"margin": 4.0, "all methods": {"on_each_member's_sign": {"agree": 2, "disagree": 1}, "on_each_pair's_order": {"agree": 3, "disagree": 0}}, "PBE0-D3(BJ) against ωB97M-V": {"on_each_member's_sign": {"agree": 2, "disagree": 0, "too_close_to_tell": 1}, "on_each_pair's_order": {"agree": 3, "disagree": 0}, "mean_difference": -8.43, "mean_absolute_difference_as_percent_of_the_mean_size": 23.2, "mean_absolute_difference_in_changes_between_members_as_percent_of_their_mean_size": 9.2}, "r²SCAN-D4 against ωB97M-V": {"on_each_member's_sign": {"agree": 2, "disagree": 0, "too_close_to_tell": 1}, "on_each_pair's_order": {"agree": 3, "disagree": 0}, "mean_difference": -17.1, "mean_absolute_difference_as_percent_of_the_mean_size": 47.0, "mean_absolute_difference_in_changes_between_members_as_percent_of_their_mean_size": 3.0}, "ωB97M(2) against ωB97M-V": {"on_each_member's_sign": {"agree": 2, "disagree": 0, "too_close_to_tell": 1}, "on_each_pair's_order": {"agree": 3, "disagree": 0}, "mean_difference": 5.0, "mean_absolute_difference_as_percent_of_the_mean_size": 13.8, "mean_absolute_difference_in_changes_between_members_as_percent_of_their_mean_size": 0.9}, "CCSD(T) against ωB97M-V": {"on_each_member's_sign": {"agree": 2, "disagree": 0, "too_close_to_tell": 1}, "on_each_pair's_order": {"agree": 3, "disagree": 0}, "mean_difference": 5.7, "mean_absolute_difference_as_percent_of_the_mean_size": 15.7, "mean_absolute_difference_in_changes_between_members_as_percent_of_their_mean_size": 4.6}}}]}